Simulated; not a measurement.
{"film": "amorphous In–Ga–Zn oxide (In:Ga:Zn = 1:2:1)", "defect": "an oxygen vacancy", "method": "Plane-wave PAW DFT in VASP 6.6.1, with the potentials In_d, Ga_d_GW, Zn, O and H, at 450 eV, in a periodic amorphous cell of about 72 metal atoms, made self-consistent at the one k-point (¼, ¼, ¼). Each run begins with a rough one in PBEsol, which in a charged cell gives a BRMIX warning, as it starts from neutral atoms. Every run is a single point at a structure that r²SCAN relaxed in our DFT code, in a cell that a learned potential had quenched. A defect's structure is a minimum from a search about one site. It needn't be the lowest there, nor its charge the stable one. The cell has one defect for about 100 O, and a uniform background cancels any charge. Its O are matched to the perfect film's by the least movement, which also names any vacant site, and a distance from the defect is from the nearest of that site and its H. r²SCAN and LAK are meta-GGAs, and HSE06 is a screened hybrid. A quadrupole coupling, as NMR sees it, is C_Q = eQV_zz/h, where V_zz is the largest principal value in size of the electric field gradient at the nucleus, with the atoms at rest and no spin. η is that tensor's asymmetry, from 0 to 1, and near 1 the sign of C_Q means little. Q is 2.85783 for ²H, −25.58 for ¹⁷O, 772 for ¹¹⁵In, 107 for ⁷¹Ga and 122 for ⁶⁷Zn, in mb (Pyykkö, Mol. Phys. 116, 1328, 2018), the last good to 8%. The cores are frozen, so their polarisation is left out. The atoms described are any H, any hydroxyl's O, the nearest metal to any H on metal and, where electrons are trapped, the nearby metal or pair of metals whose spheres gain most s electrons in r²SCAN. Beside an H, those must also match the metals that hold the electrons in our DFT code. If that leaves no O or no metal, the most changed one is added, which is that within 4 Å whose 1s level the defect moves most, up or down. In, Ga and Zn count as bonded to O within 2.65, 2.35 and 2.5 Å, and to H within 2.45, 2.2 and 2.25, and H to O within 1.3.", "film's_making": "The film is modelled by 8 cubic, periodic and stoichiometric cells of 171 atoms, with no surface and no hydrogen of their own. A learned potential cooled each from a melt, at 10 K/ps from 1,900 to 700 K, at no pressure. r²SCAN relaxed the cells to zero pressure, though a cube keeps a shear stress of about 1 GPa, and aged them: it put a vacancy (neutral, and +2) or a proton at each O, or a hydride beside each metal atom, relaxed, undid that and relaxed again, and kept any form that was over 0.04 eV lower with no O–O or metal–metal bond. A wider search can still find lower ones. A sputtered or ALD film isn't made so, and its structure may differ.", "known_errors": "Against PySCF's r²SCAN with all electrons in 11 small molecules, the gradients at In, Ga and Zn were on average 10 to 12% too small with the usual potentials, and 2 to 4% with semicore ones, which free the next s and p shells. With either they were about 4% too small at O, and 3% too large at H. In four cells of amorphous InGaZnO₄, semicore potentials raised In's by 10%, Ga's by 9% and Zn's by 4%. No value here is corrected for that. In five defects' cells with the usual potentials, a cutoff of 600 eV or four k-points moved an element's in r²SCAN by under 1% on average. No larger cell was tried, and no second code has repeated a film.", "lab_check": "Against seven measured couplings of Zn, Ga and O in crystalline oxides and hydroxides, r²SCAN's median miss was 20%, which misses our bar of 15%, LAK's 20% and HSE06's 18%. r²SCAN's were 20 to 26% too small at three Ga, 43% at the one Zn, and up to 17% too large at three O. With semicore potentials, which we tried afterwards, its median miss was 18%. We found none at In or H, or in a film.", "series": "Quadrupole couplings: oxygen vacancies in amorphous In–Ga–Zn oxide (In:Ga:Zn = 1:2:1)", "cell": {"name": "cell 6, site 161", "atoms_with_no_defect": "In18 Ga36 Zn18 O99", "side_Å": 13.02, "film's_density_g/cm³": 5.66}, "charge": "0", "metals_about_the_vacant_site_in_the_perfect_film": "InGaZn", "atoms_within_4_Å_of_the_defect_or_described_below,_by_their_numbers_in_this_cell,_xyz_in_Å": "the vacant site: 0.00 0.00 0.00; Ga 32: -1.57 0.30 -0.53; Zn 59: -0.48 -0.70 1.50; O 96: -0.84 1.99 -1.61; O 79: -0.12 0.77 2.66; In 15: 2.83 -0.21 -0.38; O 80: 2.15 1.39 -1.50; O 72: 2.01 -1.89 -1.26; Ga 37: 0.65 1.40 -2.66; O 142: 0.78 -2.12 2.19; Ga 18: -0.55 2.40 1.99; O 92: 2.74 -0.13 1.70; O 102: -2.42 -0.05 -2.25; O 74: -3.44 0.27 0.20; O 94: 0.53 -0.28 -3.43; O 85: -2.13 -1.44 2.38; Ga 20: 0.97 -1.97 -2.79; O 143: 0.54 3.43 0.89; O 161: -0.78 -2.45 -2.55; O 78: -2.06 2.83 0.94; Ga 40: 2.58 -1.84 2.36", "about_this_form": ["The film doesn't go back once this defect is undone, so its changes include a lasting rearrangement."], "nuclei": [{"nucleus": "¹⁷O of atom 72", "is": "the most changed O within 4 Å", "neighbours_(and_how_many_O_each_metal_has)": "Ga at 1.85 Å (4 O), Zn at 1.92 Å (4 O), In at 2.06 Å (4 O)", "from_the_defect_Å": 3.03, "in_the_perfect_film": "Ga at 1.83 Å (4 O), Zn at 1.89 Å (4 O), In at 2.08 Å (5 O)", "moved_from_there_Å": 0.06, "in_the_perfect_film_in_r²SCAN": {"C_Q_MHz": 6.19, "η": 0.35}, "C_Q_MHz": {"r²SCAN": 5.89, "LAK": 5.48, "HSE06": 6.08}, "η": {"r²SCAN": 0.61, "LAK": 0.62, "HSE06": 0.63}}, {"nucleus": "⁷¹Ga of atom 32", "is": "a metal with a share of the trapped electrons", "neighbours": "O at 1.95, 2.01 and 2.14 Å; nearest metal Zn at 2.51 Å", "from_the_defect_Å": 1.68, "in_the_perfect_film": "O at 1.85, 1.92, 1.94, 2.05 and 2.14 Å; nearest metal Zn at 2.89 Å", "moved_from_there_Å": 0.5, "s_electrons_gained_in_r²SCAN": 0.21, "in_the_perfect_film_in_r²SCAN": {"C_Q_MHz": 17.0, "η": 0.46}, "C_Q_MHz": {"r²SCAN": -33.6, "LAK": -34.8, "HSE06": -35.0}, "η": {"r²SCAN": 0.73, "LAK": 0.71, "HSE06": 0.71}}], "other_atoms_within_4_Å": {"columns": "the atom (and its neighbours), its distance from the defect in Å, C_Q in MHz in the perfect film in r²SCAN, the same here in r²SCAN, LAK and HSE06, and η here in r²SCAN", "rows": ["Zn 59 (3 O, was 4 O) 1.72 13.2 11.1 11.4 12.0 0.60", "O 96 (InGa2Zn) 2.70 -2.41 2.51 2.43 2.60 0.74", "O 79 (GaZn2) 2.77 5.15 4.56 4.25 4.71 0.52", "In 15 (4 O, was 5 O) 2.87 185 177 173 189 0.97", "O 80 (InGa2) 2.97 5.91 6.02 5.51 6.29 0.09", "Ga 37 (4 O) 3.07 12.1 13.0 13.0 13.5 0.97", "O 142 (Ga2Zn) 3.15 4.85 5.41 4.99 5.65 0.10", "Ga 18 (4 O) 3.16 -21.5 -22.8 -22.7 -23.8 0.23", "O 92 (InGa2) 3.23 6.94 6.68 6.30 6.88 0.15", "O 102 (InGaZn2) 3.30 2.86 2.47 2.36 2.56 0.33", "O 74 (In2GaZn) 3.46 4.37 4.89 4.58 5.13 0.08", "O 94 (InGa2) 3.49 -3.80 -3.97 -3.71 -4.13 0.94", "O 85 (Ga2Zn) 3.50 5.08 4.61 4.33 4.75 0.66", "Ga 20 (4 O) 3.55 10.5 9.9 9.8 10.2 0.63", "O 143 (InGa2) 3.59 4.73 4.68 4.25 4.92 0.06", "O 161 (InGa2) 3.62 5.34 5.06 4.75 5.23 0.74", "O 78 (In2GaZn, was In2Ga2) 3.62 2.52 -2.50 -2.35 -2.60 0.22", "Ga 40 (4 O) 3.96 -9.7 -10.1 -10.1 -10.7 0.94"]}, "run_times": ["r²SCAN ground state, with core levels and field gradients, in VASP, 2 runs (170 to 171 atoms): 738 to 1,251 s each on 16 vCPUs (AMD EPYC, Intel Xeon).", "LAK ground state, with core levels and field gradients, in VASP (170 atoms): 864 s on 16 vCPUs (AMD EPYC).", "HSE06 ground state, with core levels and field gradients, in VASP (170 atoms): 2,766 s on 16 vCPUs (Intel Xeon)."]}